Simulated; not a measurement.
{"formula": "Ca3Ir2Zn", "space_group": "R-3c", "property": "Bader charges", "method": {"name": "r²SCAN, with Bader's analysis of the density", "program": "our DFT code", "known_error": "In our tests on over 100 crystals, our DFT code's and VASP's mean charges of an element differed by 0.01 e in the median, and by about 0.3 e at most, in perchlorates, where our DFT code's match a calculation with all the electrons."}, "notes": ["A Bader charge is not an oxidation state: in a salt it's usually smaller, and in an alloy it also counts how the atoms share the space.", "Our own script averages the atoms' charges, and gives any maximum of the density on a bond between two like atoms of a non-metal or metalloid to those atoms.", "Electrons between the atoms, as in an electride, count as an atom's unless the density has a maximum there.", "The values leave out spin–orbit coupling."], "structure": {"cell": {"a": 8.249, "c": 14.753}, "sites": [["Ca", "18e", 0.3223, 0, 0.25], ["Ir", "12c", 0, 0, 0.1644], ["Zn", "6b", 0, 0, 0]], "relaxed_in": "r²SCAN", "starting_structure": "a calculated one from the Alexandria database"}, "values": {"mean_charges_e": {"Ca": 1.34, "Ir": -1.74, "Zn": -0.54}, "mean_basin_volumes_Å3": {"Ca": 15.1, "Ir": 37.1, "Zn": 25.4}}, "ground_state": {"method": "r²SCAN", "program": "our DFT code", "energy_above_hull_meV_per_atom": 91, "magnetic_order": "none"}, "run_times": {"this_property": ["Our DFT code, r²SCAN single point with Bader charges (12 atoms, 400 k-points): 65 s on 4 vCPUs (Intel Xeon)."]}}